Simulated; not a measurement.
{"formula": "K2Sc2UTe6", "space_group": "C2/m", "property": "band gap", "method": {"name": "HSE06, without phonons or spin–orbit coupling", "program": "our DFT code", "known_error": "We have no test on such magnets, and in our tests on four magnetic dioxides of actinides HSE06 missed the measured gap by 0.3 eV on average."}, "notes": ["Whether the gap is direct is judged in the zone of the magnetic cell, which is twice as large as the crystal's primitive cell and folds its bands.", "Spin–orbit coupling, which is left out, splits the 5f bands of uranium, and may change this gap markedly.", "HSE06 with spin–orbit coupling isn't set up here for magnets.", "The remaining notes are on the crystal's structure and ground state.", "A partly filled 5f shell has several states in r²SCAN, and a calculation can end in one that is up to 0.1 eV per atom above the lowest, with another gap and another ranking of the magnetic orders.", "The ground state's moments on uranium are the spins alone, without the orbital moments that spin–orbit coupling brings. The real moments on uranium, and their order, may be quite different, or they may vanish.", "Spin–orbit coupling, which is left out, splits the 5f bands of uranium, and may change the band gap markedly.", "r²SCAN+rVV10 can choose the wrong magnetic order, or give one to a crystal that really has none."], "values": {"band_gap_eV": 1.55, "gap_type": "indirect", "least_direct_gap_eV": 1.65, "band_gap_with_spin_orbit_eV": null}, "structure": {"cell": {"a": 7.424, "b": 12.812, "c": 8.564, "beta": 106.11}, "sites": [["K", "4g", 0, 0.1628, 0], ["Sc", "4h", 0, 0.3327, 0.5], ["U", "2c", 0, 0, 0.5], ["Te", "4i", 0.2823, 0, 0.2965], ["Te", "8j", 0.2404, 0.1707, 0.7043]], "relaxed_in": "r²SCAN+rVV10", "starting_structure": "a calculated one from the Alexandria database"}, "ground_state": {"method": "r²SCAN+rVV10", "program": "our DFT code", "energy_above_hull_meV_per_atom": 27, "band_gap_eV": 0.58, "magnetic_order": "antiferromagnetic"}, "repeats": [{"of": "relaxation and ground state", "report": ["Where the record gives no value, any figure that this repeat has for it isn't a value either.", "VASP relaxed K₂Sc₂UTe₆ again in r²SCAN+rVV10, from our DFT code's structure but with its own starting spins, with VASP's own PAW files and energies of the elements. Our DFT code's values are in brackets.", "It has space group C2/m, with a = 7.361 Å (7.424 Å), b = 12.847 Å (12.812 Å), c = 8.626 Å (8.564 Å), β = 106.18° (106.11°), and no atom shifted by more than 0.020 Å within the cell.", "Formation energy: −1.338 eV per atom (−1.336).", "Volume: 35.61 Å³ per atom (35.57).", "Gap in HSE06: 1.46 eV (1.55).", "Gap in r²SCAN+rVV10: 0.57 eV (0.58).", "Net moment: 2.00 μB per formula unit (0.00).", "Largest site moment: 2.13 μB (2.15).", "Magnetism: undecided, since the states that were compared may fill their orbitals differently. The results here are for the one that ends lowest, which is ferromagnetic, with a net moment of 2.00 μB per formula unit (μ₀M = 0.060 T). The moments within atomic spheres, whose radii are about 0.4 of each atom's shortest bond and so grow with it, are U 2.13, Te1 −0.04, Te2 −0.03 μB.", "This is the lowest state found from seven collinear starts. On the structure relaxed from parallel spins, rougher runs with fewer k-points give the states these energies in meV per U, by the share of U–U pairs that are opposed: none at 7.37 Å, all at 7.40 Å and all at 8.62 Å, −55; none at 7.37 Å, all at 7.40 Å and none at 8.62 Å, −55; none at 7.37 Å, none at 7.40 Å and all at 8.62 Å, −1.3; all at 7.37 Å, half at 7.40 Å and none at 8.62 Å, −0.1; parallel, 0. With each relaxed and with the full k-points, the best other state (none at 7.37 Å, all at 7.40 Å and none at 8.62 Å) lies 312 meV per U higher. The list leaves out further states, from +310 up.", "The rougher runs and the final ones disagree by far more than their k-points explain, so they probably reached different fillings of the orbitals. So the differences from parallel spins in the list aren't couplings of the spins and aren't counted as such, and the order is in doubt.", "The spins lie far apart for so large a coupling. So the final difference probably comes from a distortion or a state that only one of them reached, and isn't counted as a coupling of the spins."], "run_times": {"this_calculation": ["The learned potential PET-OMat, finite-difference Hessian to precondition DFT's relaxation, 5 runs: from 8 s (11 atoms) to 13 s (22 atoms) on 4 vCPUs (AMD EPYC), summing to 56 s."]}}], "run_times": {"this_property": ["Our DFT code, HSE06 single point with band energies, 2 runs (22 atoms, 12 k-points, bands at 7 k-points, spin-polarised): 33 to 55 min each on 32 vCPUs (Intel Xeon).", "Our DFT code, PBEsol+U single point, 2 runs (22 atoms, 4 k-points, spin-polarised): 46 s to 6.4 min each on 4 vCPUs (Intel Xeon).", "Our DFT code, PBEsol+U search for the lowest filling of the orbitals (22 atoms, 4 k-points, spin-polarised, light settings): 9.7 min on 4 vCPUs (Intel Xeon).", "Together these used 49 vCPU-hours."]}}